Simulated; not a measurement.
{"formula": "Sc6PtSn2", "space_group": "P-62m", "property": "orbital make-up of the electronic states", "method": {"name": "r²SCAN, with Löwdin's projections of the states", "program": "our DFT code", "known_error": "In our tests on 61 crystals, our DFT code and VASP agreed within 0.05 eV on a centre and 1 point on a share nine times in ten, but another choice of orbitals often changes a share by 10 to 60% of itself, and typically moves a centre by 0.1 eV, or by 0.3 for an early metal's d and 0.7 for a metal's p."}, "notes": ["Our DFT code projects the states on free atoms' orbitals, made orthogonal by Löwdin's method, and our own script averages over energy, so counts and shares are approximate.", "A shell's centre is the mean energy of the middle 80% of its filled states, over all its element's atoms, and its marks are the means around their 10% and 90% points. Its count includes its share of the bonds, so a formally empty shell has one too.", "Energies are from the Fermi level, and states are counted down to −12 eV, or −17 for Sc 3d, Sn 5s and Sn 5p. A shell may have gaps between its marks, so its centre is a mean and needn't be a level. Weight in a distant band can pull a mark far out, and the centre too.", "Densities of states are of both spins, and are converged to about 5%, except beside narrow peaks and in dips. Those at the Fermi level are averaged over about 0.1 eV, so beside a steep edge they take in its tail.", "The rest of the states lies in shells that aren't named, such as most elements' outer s, or in no orbital, as between the atoms. Most metals' empty p shells aren't projected on, so their neighbours' counts and shares take in part of that weight.", "The d shell of Sc is wide enough to take in part of the neighbours' states, so its weight in the filled states and at the Fermi level can be too high.", "These states are calculated without spin–orbit coupling, which would split Pt 5d and Sn 5p.", "The remaining notes are on the crystal's structure and ground state.", "r²SCAN can give a metal moments that are too large, or that the real one lacks, and can choose the wrong order."], "structure": {"cell": {"a": 7.878, "c": 3.804}, "sites": [["Sc", "3f", 0.3957, 0, 0], ["Sc", "3g", 0.7544, 0, 0.5], ["Pt", "1a", 0, 0, 0], ["Sn", "2d", "1/3", "2/3", 0.5]], "relaxed_in": "r²SCAN", "starting_structure": "a calculated one from the Alexandria database"}, "values": {"filled_shells": {"Sc 3d": {"electrons_per_atom": 1.8, "centre_eV": -1.55, "lower_mark_eV": -4.4, "upper_mark_eV": -0.2}, "Pt 5d": {"electrons_per_atom": 8.9, "centre_eV": -3.95, "lower_mark_eV": -4.4, "upper_mark_eV": -3.3}, "Sn 5s": {"electrons_per_atom": 1.4, "centre_eV": -7.71, "lower_mark_eV": -8.6, "upper_mark_eV": -5.1}, "Sn 5p": {"electrons_per_atom": 3.4, "centre_eV": -2.39, "lower_mark_eV": -4.0, "upper_mark_eV": -0.8}}, "states_at_the_fermi_level_per_eV_per_atom": 0.73, "mean_states_per_eV_per_atom_in_ranges_from_the_fermi_level": {"−1.5 to 0 eV": 0.71, "−0.3 to 0 eV": 0.69, "0 to 0.3 eV": 0.71, "0 to 1.5 eV": 0.97}, "shares_at_the_fermi_level_percent": {"Sc 3d": 79, "Sn 5p": 9, "Pt 5d": 2, "the rest": 10}, "states_at_the_fermi_level_per_eV_per_atom_of_its_element": {"Sc 3d": 0.86, "Pt 5d": 0.15, "Sn 5s": 0.007, "Sn 5p": 0.28}}, "ground_state": {"method": "r²SCAN", "program": "our DFT code", "energy_above_hull_meV_per_atom": 26, "magnetic_order": "ferromagnetic"}, "notes_on_the_results": {"notes": ["Within 1.5 eV of the Fermi level the density of states, per eV and atom and averaged over about 0.1 eV, is highest (1.40) at +0.50 eV. It stays above half of that from +0.28 to +1.18 eV. Within 1.5 eV of the Fermi level it is lowest (0.26) at −1.35 eV."]}, "run_times": {"this_property": ["Our DFT code, r²SCAN single point with density of states (9 atoms, 225 k-points, 1,700-point k-mesh for the density of states, spin-polarised): 56 s on 16 vCPUs (AMD EPYC)."]}}